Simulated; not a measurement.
{"formula": "AgMnCl5", "space_group": "Cc", "property": "magnetic ground state among collinear orders", "method": {"name": "r²SCAN+U+rVV10 (U = 1.7 eV on Mn)", "program": "dft", "known_error": "On oxides and halides with a U in our tests, it told rightly whether a magnet has a net moment or is an antiferromagnet in 158 of 184, missed measured ordered moments by 0.3 μB on average, and gave an order to 10 of 11 that really have none. Its competing phases and elements may have used any of our builds. Put on one zero, their energies agreed within 0.13 meV per atom in nine of ten, but about one magnetic run in fifty ended in another state."}, "notes": ["The moments are spins alone, and a site's is that within a sphere whose radius is about 0.4 of its atom's shortest bond.", "A label such as Cl5 counts that element's sites, in the structure's order."], "caution": "Some of these results are doubtful; see the notes after them.", "values": {"magnetic_order": "antiferromagnetic", "kind_of_order_is_decided_in_this_method": true, "net_moment_μB_per_formula_unit": 0.0, "site_moments_μB": {"Ag": [0.35, -0.35], "Mn": [3.72, -3.72], "Cl5": [0.15, -0.15], "Cl4": [0.05, -0.05], "Cl1": [0.11, -0.11], "Cl3": [0.17, -0.17], "Cl2": [0.06, -0.06]}, "list_of_orders": [{"order": "the ground state's order (spins opposed in all of the Mn–Mn pairs at 5.40 Å, all at 6.11 Å and none at 6.15 Å)", "energy_meV_per_magnetic_atom": -24}, {"order": "spins opposed in all of the Mn–Mn pairs at 5.40 Å, none at 6.11 Å and all at 6.15 Å", "energy_meV_per_magnetic_atom": -21}, {"order": "spins opposed in all of the Mn–Mn pairs at 5.40 Å, half at 6.11 Å and half at 6.15 Å", "energy_meV_per_magnetic_atom": -18.7}, {"order": "parallel spins on Mn with Ag opposed", "energy_meV_per_magnetic_atom": 0}]}, "structure": {"cell": {"a": 9.43, "b": 7.898, "c": 9.382, "beta": 110.25}, "sites": [["Ag", "4a", 0, 0.0393, 0], ["Mn", "4a", 0.2267, 0.2484, 0.7617], ["Cl", "4a", 0.088, 0.3094, 0.9148], ["Cl", "4a", 0.1793, 0.0392, 0.2657], ["Cl", "4a", 0.2819, 0.4663, 0.263], ["Cl", "4a", 0.368, 0.1915, 0.6192], ["Cl", "4a", 0.4755, 0.2319, 0.0233]], "relaxed_in": "r²SCAN+U+rVV10 (U = 1.7 eV on Mn)", "starting_structure": "a calculated one from the Alexandria database"}, "ground_state": {"method": "r²SCAN+U+rVV10", "program": "dft", "energy_above_hull_meV_per_atom": 37}, "notes_on_the_results": {"notes": ["By their coarse meshes of k-points, the list's energies can be several meV off.", "The crystal's relaxation moved far from the starting structure.", "The crystal's relaxation began in space group C2/c with 14 atoms in the primitive cell, and didn't keep that symmetry.", "Spins are opposed in all of the Mn–Mn pairs at 5.38 Å and in all at 6.12 Å. The spins form alternating (001) layers, 4.4 Å apart. The pairs that Cl bridges at over 140° are Mn–Cl–Mn at 5.38 Å (173°), all opposed.", "This is the lowest state found from 16 collinear starts. The list's distances and energies, per Mn, are from rougher runs with fewer k-points, on the structure relaxed from parallel spins. With the two compared states relaxed and with the full k-points, this state lies 38 meV per Mn below the state whose large Mn spins are parallel. The list leaves out further states, from −9.5 up. In the list, the state at 0 is a metal.", "The electrons with a U may settle in several states, and this is the lowest that a search found in this cell.", "The crystal has moments on Ag, which has no U, and in our tests on such compounds the gap in r²SCAN+U+rVV10 was typically a third of HSE06's."]}}